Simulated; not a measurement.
{"formula": "Rb4Pa3UO12", "space_group": "Im-3m", "property": "band gap", "method": {"name": "HSE06, without phonons or spin–orbit coupling", "program": "dft", "known_error": "We have no test on such magnets, and in our tests on four magnetic dioxides of actinides HSE06 missed the measured gap by 0.3 eV on average."}, "notes": ["Whether the gap is direct is left open, since the calculated cell is nearly 4 copies of a smaller one, whose bands it folds together.", "Spin–orbit coupling, which is left out, splits a partly filled f shell, and may change this gap markedly.", "The remaining notes are on the crystal's structure and ground state.", "Few compounds of Pa have been made, so a missing competing phase is likelier than usual.", "A partly filled 5f shell has several states in r²SCAN, and a calculation can end in one that is up to 0.1 eV per atom above the lowest, with another gap and another ranking of the magnetic orders.", "The ground state's moments on uranium are the spins alone, without the orbital moments that spin–orbit coupling brings. The real moments on uranium, and their order, may be quite different, or they may vanish.", "r²SCAN puts the filled 5f levels of uranium too high and the empty ones too low, so the real gap may be much wider than r²SCAN's, as it was by 1.5 to 2 eV in our tests of three dioxides.", "r²SCAN can choose the wrong magnetic order, or give one to a crystal that really has none."], "caution": "The crystal's structure or ground state is in some doubt; see the notes after the results.", "values": {"band_gap_eV": 4.02, "gap_type": null, "least_direct_gap_eV": null, "band_gap_with_spin_orbit_eV": null}, "structure": {"cell": {"a": 8.738}, "sites": [["Rb", "8c", 0.25, 0.25, 0.25], ["Pa", "6b", 0, 0.5, 0.5], ["U", "2a", 0, 0, 0], ["O", "12d", 0.25, 0, 0.5], ["O", "12e", 0.2486, 0, 0]], "relaxed_in": "r²SCAN", "starting_structure": "a calculated one from the Alexandria database"}, "ground_state": {"method": "r²SCAN", "program": "dft", "energy_above_hull_meV_per_atom": 1, "band_gap_eV": 1.8, "band_gap_with_spin_orbit_eV": 1.45, "magnetic_order": "ferromagnetic", "kind_of_order_is_decided_in_this_method": false}, "notes_on_the_results": {"notes": ["HSE06 with spin–orbit coupling isn't set up here for magnets. The change that the coupling makes in r²SCAN would leave a gap of 3.67 eV, but what it does to this partly filled shell there needn't hold in HSE06.", "The remaining notes are on the crystal's structure and ground state.", "The magnetic order is undecided, since the lowest states are too close to rank with confidence. The spins lie 7.6 Å or more apart and hardly couple, so they would be paramagnetic at all but the lowest temperatures."]}, "run_times": {"this_property": ["HSE06 single point with band energies, 2 runs (20 atoms, 3×3×3 k-mesh, bands at 3 k-points, spin-polarised): 3.0 to 3.4 min each on 16 vCPUs (Intel Xeon).", "PBEsol+U single point, 2 runs (20 atoms, 2×2×2 k-mesh, spin-polarised): 20 to 22 s each on 4 vCPUs (Intel Xeon).", "PBEsol+U search for the lowest filling of the orbitals (20 atoms, 2×2×2 k-mesh, spin-polarised, light settings): 90 s on 4 vCPUs (Intel Xeon).", "Together these used 1.8 vCPU-hours."]}}